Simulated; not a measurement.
{"formula": "Cu2PtO4", "space_group": "C2/m", "property": "magnetic ground state among collinear orders", "method": {"name": "r²SCAN+U (U = 3 eV on Cu)", "program": "dft", "known_error": "It can choose the wrong order, or give one to a crystal that really has none, and on three antiferromagnets of divalent Cu in our tests, r²SCAN with a U made the strongest coupling 1.3 to 1.9 times the measured one. Its competing phases and elements may have used any of our builds. Put on one zero, their energies agreed within 0.13 meV per atom in nine of ten, but about one magnetic run in fifty ended in another state."}, "notes": ["The moments are spins alone, and a site's is that within a sphere whose radius is about 0.4 of its atom's shortest bond.", "A label such as O1 counts that element's sites, in the structure's order.", "The values with spin–orbit coupling rest on a further run, with no atom moved and the spins started along c. All the others leave it out.", "In our tests on ten oxides and oxychlorides of divalent Cu, the gap in r²SCAN with a U missed measured ones by 0.4 eV on average, and was from 1.0 too narrow to 0.4 too wide.", "Where Cu is beyond divalent, the gap and the moments can be false: r²SCAN with a U gave both to LaCuO₃, whose films are paramagnetic metals (Wang et al., arXiv:2504.07369, 2025)."], "caution": "Some of these results are doubtful; see the notes after them.", "structure": {"cell": {"a": 10.623, "b": 3.242, "c": 4.863, "beta": 112.32}, "sites": [["Cu", "4i", 0.3066, 0, 0.3341], ["Pt", "2a", 0, 0, 0], ["O", "4i", 0.1423, 0, 0.4136], ["O", "4i", 0.4017, 0, 0.0793]], "relaxed_in": "r²SCAN+U (U = 3 eV on Cu)", "starting_structure": "a calculated one from the Alexandria database"}, "values": {"magnetic_order": "antiferromagnetic", "kind_of_order_is_decided_in_this_method": true, "net_moment_μB_per_formula_unit": 0.0, "site_moments_μB": {"Cu": [0.63, -0.63], "O1": [0.17, -0.17], "O2": [0.09, -0.09]}, "with_spin_orbit": {"sizes_of_spin_moments_μB": {"Cu": 0.63, "O": 0.13}}, "without_it_on_the_same_k_points": {"sizes_of_spin_moments_μB": {"Cu": 0.63, "O": 0.13}}, "list_of_orders": [{"order": "the ground state's order (spins opposed in none of the Cu–Cu pairs at 2.85 Å, none at 3.41 Å and all at 3.80 Å)", "energy_meV_per_magnetic_atom": -12.7}, {"order": "spins opposed in half of the Cu–Cu pairs at 2.85 Å, half at 3.41 Å and all at 3.80 Å", "energy_meV_per_magnetic_atom": -10.0}, {"order": "spins opposed in all of the Cu–Cu pairs at 2.85 Å, all at 3.41 Å and all at 3.80 Å", "energy_meV_per_magnetic_atom": -5.7}, {"order": "spins opposed in none of the Cu–Cu pairs at 2.85 Å, all at 3.41 Å and all at 3.80 Å", "energy_meV_per_magnetic_atom": -5.1}, {"order": "parallel spins", "energy_meV_per_magnetic_atom": 0}]}, "ground_state": {"method": "r²SCAN+U", "program": "dft", "energy_above_hull_meV_per_atom": 103}, "notes_on_the_results": {"notes": ["By their coarse meshes of k-points, the list's energies can be several meV off.", "Spins are parallel out to 3.41 Å, and opposed in all of the Cu–Cu pairs at 3.80 Å and in none at 4.86 Å. The spins form (100) layers 1.1 to 3.8 Å apart, two up and two down.", "This is the lowest state found from 13 collinear starts. The list's distances and energies, per Cu, are from rougher runs with fewer k-points, on the structure relaxed from parallel spins. With the full k-points, and relaxed only where that promised a gain, this state lies 12.7 meV per Cu below parallel spins. Relaxing this order promised next to no gain, so its structure is the one to which the parallel start relaxed. The list leaves out further states, from −4.5 up. In the list, the state at 0 is a metal.", "The electrons with a U may settle in several states, and this is the lowest that a search found in this cell."]}}